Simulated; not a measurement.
{"formula": "LiInNpCl6", "space_group": "P-31c", "property": "Mössbauer parameters", "of": {"nucleus": "237Np"}, "method": {"name": "r²SCAN", "program": "dft", "known_error": "In our tests its isomer shifts missed 6 measured ones by 6 mm/s on average, of a range of 92."}, "notes": ["The parameters are for atoms at rest. They are calculated with harder PAW data than usual. Velocities are for the γ ray of 59.54 keV. They are calculated without the U, on the structure and in the magnetic order that r²SCAN+U gave. The coupling is eQVzz, for the ground level's tabulated quadrupole moment Q of +3886 mb (Stone, IAEA, INDC(NDS)-0833, 2021).", "The isomer shift is against NpAl₂, from the density at the nucleus by a straight line that is fitted to the measured shifts of 6 sites. So few sites, of which only one is in a metal, make the known error itself unsure. The one of Np(VI) was missed by 16 mm/s when it was left out of the fit. We haven't compared this nucleus's calculated couplings with measured ones.", "Spin–orbit coupling is left out, which can move the gradients at and beside In and Np. In our tests it moved some heavy elements' by next to nothing, and Bi's in Bi₂Se₃ by over half.", "The gradients are those of the magnetic state, whose order, uneven filling of the orbitals or slight distortion can give a site a gradient or an asymmetry that the structure's symmetry forbids.", "The remaining notes are on the crystal's structure and ground state.", "The ground state's moments on neptunium are the spins alone, without the orbital moments that spin–orbit coupling brings. The real moments on neptunium, and their order, may be quite different, or they may vanish.", "r²SCAN+U can choose the wrong magnetic order, or give one to a crystal that really has none."], "caution": "The crystal's structure or ground state is in some doubt; see the notes after the results.", "structure": {"cell": {"a": 6.731, "c": 13.913}, "sites": [["Li", "2c", "1/3", "2/3", 0.25], ["In", "2b", 0, 0, 0], ["Np", "2d", "2/3", "1/3", 0.25], ["Cl", "12i", -0.0028, 0.3632, 0.6434]], "relaxed_in": "r²SCAN+U (U = 1 eV on Np)", "starting_structure": "a calculated one from the Alexandria database"}, "values": {"sites": {"Np": {"isomer_shift_mm_per_s": -4, "quadrupole_coupling_mm_per_s": null}}}, "ground_state": {"method": "r²SCAN+U", "program": "dft", "energy_above_hull_meV_per_atom": 122, "magnetic_order": "ferromagnetic", "kind_of_order_is_decided_in_this_method": false}, "notes_on_the_results": {"notes": ["At Np the calculation gives a quadrupole coupling eQVzz of +5.16 mm/s, from Vzz = +2.64 along c and η = 0, with Vzz in 10²¹ V/m².", "No quadrupole coupling is given as a value, since the f shell may be partly filled, and this calculation can't be relied on for which of its orbitals are filled.", "No hyperfine field is given, since at Np it usually comes mostly from the 5f electrons' orbital moment, which needs spin–orbit coupling.", "The remaining notes are on the crystal's structure and ground state.", "The magnetic order is undecided, since the lowest states are too close to rank with confidence.", "The electrons with a U may settle in several states, and this is the lowest that a search found in this cell."]}, "run_times": {"this_property": ["r²SCAN single point (18 atoms, 32 k-points, spin-polarised): 54 s on 4 vCPUs (Intel Xeon).", "r²SCAN single point (18 atoms, 75 k-points, spin-polarised): 47 s on 16 vCPUs (Intel Xeon).", "r²SCAN single point with electric field gradients (18 atoms, 75 k-points, spin-polarised, 800 eV cutoff): 74 s on 16 vCPUs (Intel Xeon).", "Together these used 36 vCPU-minutes."]}}